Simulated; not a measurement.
{"formula": "La6Pt3Ge", "space_group": "P2_1/m", "property": "orbital make-up of the electronic states", "method": {"name": "r²SCAN, with Löwdin's projections of the states", "program": "our DFT code", "known_error": "In our tests on 61 crystals, our DFT code and VASP agreed within 0.05 eV on a centre and 1 point on a share nine times in ten, but another choice of orbitals often changes a share by 10 to 60% of itself, and typically moves a centre by 0.1 eV, or by 0.3 for an early metal's d and 0.7 for a metal's p."}, "notes": ["Our DFT code projects the states on free atoms' orbitals, made orthogonal by Löwdin's method, and our own script averages over energy, so counts and shares are approximate.", "A shell's centre is the mean energy of the middle 80% of its filled states, over all its element's atoms, and its marks are the means around their 10% and 90% points. Its count includes its share of the bonds, so a formally empty shell has one too.", "Energies are from the Fermi level, and states are counted down to −12 eV, or −17 for La 5d, Ge 4s and Ge 4p. A shell may have gaps between its marks, so its centre is a mean and needn't be a level. Weight in a distant band can pull a mark far out, and the centre too.", "Densities of states are of both spins, and are converged to about 5%, except beside narrow peaks and in dips. Those at the Fermi level are averaged over about 0.1 eV, so beside a steep edge they take in its tail.", "The rest of the states lies in shells that aren't named, such as most elements' outer s, or in no orbital, as between the atoms. Most metals' empty p shells aren't projected on, so their neighbours' counts and shares take in part of that weight.", "The d shell of La is wide enough to take in part of the neighbours' states, so its weight in the filled states and at the Fermi level can be too high.", "The f shell of La is empty in the free atom, so its count is mixed in from other states, and its weight in the filled states and at the Fermi level depends much on the projection.", "These states are calculated without spin–orbit coupling, which would split Pt 5d."], "values": {"filled_shells": {"La 5d": {"electrons_per_atom": 2.1, "centre_eV": -2.17, "lower_mark_eV": -4.4, "upper_mark_eV": -0.2}, "La 4f": {"electrons_per_atom": 0.2, "centre_eV": -2.25, "lower_mark_eV": -4.1, "upper_mark_eV": -0.2}, "Pt 5d": {"electrons_per_atom": 8.9, "centre_eV": -3.82, "lower_mark_eV": -4.3, "upper_mark_eV": -3.5}, "Ge 4s": {"electrons_per_atom": 1.4, "centre_eV": -7.82, "lower_mark_eV": -8.0, "upper_mark_eV": -7.1}, "Ge 4p": {"electrons_per_atom": 3.0, "centre_eV": -1.57, "lower_mark_eV": -2.4, "upper_mark_eV": -0.7}}, "states_at_the_fermi_level_per_eV_per_atom": 0.95, "mean_states_per_eV_per_atom_in_ranges_from_the_fermi_level": {"−1.5 to 0 eV": 0.63, "−0.3 to 0 eV": 0.76, "0 to 0.3 eV": 1.02, "0 to 1.5 eV": 1.33}, "shares_at_the_fermi_level_percent": {"La 5d": 68, "La 4f": 7, "Ge 4p": 3, "Pt 5d": 3, "the rest": 18}, "states_at_the_fermi_level_per_eV_per_atom_of_its_element": {"La 5d": 1.07, "La 4f": 0.11, "Pt 5d": 0.1, "Ge 4s": 0.022, "Ge 4p": 0.32}}, "structure": {"cell": {"a": 12.026, "b": 4.337, "c": 12.326, "beta": 107.89}, "sites": [["La", "2e", 0.0268, 0.25, 0.3909], ["La", "2e", 0.1072, 0.25, 0.9421], ["La", "2e", 0.3801, 0.25, 0.5435], ["La", "2e", 0.5852, 0.25, 0.9014], ["La", "2e", 0.6959, 0.25, 0.2407], ["La", "2e", 0.7695, 0.25, 0.731], ["Pt", "2e", 0.0554, 0.25, 0.165], ["Pt", "2e", 0.3486, 0.25, 0.9208], ["Pt", "2e", 0.8163, 0.25, 0.5027], ["Ge", "2e", 0.447, 0.25, 0.3096]], "relaxed_in": "r²SCAN", "starting_structure": "a calculated one from the Alexandria database"}, "ground_state": {"method": "r²SCAN", "program": "our DFT code", "energy_above_hull_meV_per_atom": 60, "magnetic_order": "none"}, "notes_on_the_results": {"notes": ["Within 1.5 eV of the Fermi level the density of states, per eV and atom and averaged over about 0.1 eV, is highest (1.67) at +0.80 eV. Within 1.5 eV of the Fermi level it is lowest (0.32) at −1.30 eV."]}, "run_times": {"this_property": ["Our DFT code, r²SCAN single point with density of states (20 atoms, 72 k-points, 540-point k-mesh for the density of states): 3.8 min on 16 vCPUs (Intel Xeon)."]}}